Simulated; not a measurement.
{"formula": "C8H4CuN2O4", "space_group": "Pnma", "property": "effective masses", "method": {"name": "r²SCAN+rVV10 without spin–orbit coupling or phonons, as the bare bands' conductivity masses, averaged over each edge's carriers at 300 K", "program": "The DFT code and BoltzTraP2 26.3.1"}, "notes": ["The layers lie in the ab plane.", "A carrier's mass is the harmonic mean over directions.", "The distance to the next band is the least at one k-point, among the states within 0.1 eV of the edge.", "The moments are held in their order, which a real crystal may have lost at 300 K. Another order, even of nearly the same energy, can halve or double a heavy mass.", "Values are capped at 50 mₑ. A heavier mass is only rough, and the interpolation's noise can make it far too light.", "The remaining notes are on the crystal's structure and ground state.", "Without a U, the gap in r²SCAN+rVV10 of a compound with moments on an open d shell can be several times too narrow.", "r²SCAN+rVV10 can choose the wrong magnetic order, or give one to a crystal that really has none."], "caution": "Some of these results are doubtful; see the notes after them.", "values": {"electron_mass_mₑ": "over 50", "electron_masses_by_direction_mₑ": {"along c": 42, "along a": "over 50", "along b": "over 50"}, "electron_mass_within_layers_mₑ": "over 50", "electron_density_of_states_mass_mₑ": 17, "effective_density_of_conduction_states_at_300_K_per_cm3": 1.7e+21, "distance_to_the_next_conduction_band_of_its_spin_eV": 0.0, "hole_mass_mₑ": 6.4, "hole_masses_by_direction_mₑ": {"along a": 2.2, "along c": "over 50", "along b": "over 50"}, "hole_mass_within_layers_mₑ": 4.4, "hole_density_of_states_mass_mₑ": 10, "effective_density_of_valence_states_at_300_K_per_cm3": 8.3e+20, "distance_to_the_next_valence_band_of_its_spin_eV": 0.0}, "structure": {"cell": {"a": 7.318, "b": 6.687, "c": 15.242}, "sites": [["Cu", "4c", 0.081, 0.25, 0.1753], ["C", "4c", 0.0263, 0.25, 0.5007], ["C", "4c", 0.1485, 0.25, 0.4208], ["C", "4c", 0.3677, 0.25, 0.0598], ["C", "4c", 0.4851, 0.25, 0.1349], ["C", "8d", 0.0373, 0.6468, 0.1096], ["C", "8d", 0.1607, 0.6464, 0.2477], ["O", "4c", 0.049, 0.25, 0.5803], ["O", "4c", 0.1961, 0.25, 0.0543], ["O", "4c", 0.3162, 0.25, 0.4098], ["O", "4c", 0.4387, 0.25, 0.2151], ["N", "8d", 0.0987, 0.5441, 0.1786], ["H", "8d", -0.0178, 0.564, 0.0551], ["H", "8d", 0.2071, 0.5622, 0.3041]], "relaxed_in": "r²SCAN+rVV10", "starting_structure": "a measured one from the Crystallography Open Database"}, "ground_state": {"method": "r²SCAN+rVV10", "program": "dft", "energy_above_hull_meV_per_atom": 333, "magnetic_order": "antiferromagnetic"}, "notes_on_the_results": {"notes": ["Electrons: 42.4 mₑ along c, 54 along a and 130 along b, with a harmonic mean of 60. Within the layers the mass runs from 54 mₑ along a to 130 along b, with a harmonic mean of 76. Their density-of-states mass, with all bands and valleys, is 16.7 mₑ. Two bands of one spin meet at the edge, to within 5 meV.", "Holes: 2.21 mₑ along a, 98 along c and 240 along b, with a harmonic mean of 6.43. Within the layers the mass runs from 2.21 mₑ along a to 240 along b, with a harmonic mean of 4.38, or 4.24 with the heavier counted as 50. Their density-of-states mass, with all bands and valleys, is 10.3 mₑ. At the edge's own wavevector, the next band of its spin lies 0.01 eV lower. Among the states within 0.1 eV of the edge, that vertical distance falls to zero.", "HSE06 puts a band edge in another valley, so the masses may differ from these.", "The gap of these bands, 0.97 eV, is well under HSE06's, 2.26, but HSE06 can overstate the gaps of such compounds, so either may be the nearer.", "The magnetic cell is twice as large as the crystal's primitive cell. That folds the bands, so the next band can be the same one, brought from another wavevector."], "on_the_method": {"known_error": "We have no test on magnets or on bands as narrow as its electrons' and holes', whose masses depend strongly on the functional, and whose real carriers often hop as small polarons."}}, "run_times": {"this_property": ["r²SCAN+rVV10 single point with band energies, 7 runs (152 atoms, 32 k-points, spin-polarised): from 69 s (bands at 17 k-points) to 16 min (bands at 160 k-points) on 16 vCPUs (AMD EPYC), summing to 64 min.", "BoltzTraP2, band interpolation and Boltzmann transport (152 atoms, 44 bands, 203 irreducible k-points): 8 s on 4 vCPUs (AMD EPYC).", "Together these used 17 vCPU-hours."]}}